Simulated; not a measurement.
{"formula": "MgCdTe2", "space_group": "P3m1", "property": "point defect", "of": {"defect": "Cd on Te's site", "site": ["Te", "1a", 0, 0, 0.6266]}, "method": {"name": "DD-RSH-CAM supercell at one k-point, with the atoms held where r²SCAN+rVV10 left them after a search in PBEsol, and corrected for its size", "program": "VASP 6.6.1, with our DFT code for the band gap and the permittivities, and pydefect 0.10.1 for the correction", "known_error": "This sort of defect wasn't checked systematically, but donors' levels deeper than 0.1 eV were 0.4 eV from measured ones on average, and anion vacancies' 0.2 eV."}, "notes": ["Charges from +2 to −4 were calculated, in a supercell of 48 atoms whose images lie 11.8 Å apart. There, at one mean-value k-point, away from Γ, VASP relaxed 25 defect structures with PBEsol, and then, with r²SCAN+rVV10, the best at each charge that the defect held. A relaxation stops, often at its first step in the second functional, once it is predicted to gain under 4 meV more in the first or 8 meV in the second, and that gain is counted. One that runs out of steps may have up to 50 meV left. The size correction (after Kumagai and Oba) uses a static permittivity of 8.5 to 8.7 by axis. Of two sites it is on the one that is lowest at a charge of −4, by 0.90 eV in PBEsol. Its other charges were started only there, and on another site its levels may differ.", "VASP then ran DD-RSH-CAM on six of the defect's structures and on the perfect cell, with the atoms held. Those are the states that were stable in r²SCAN or might become so, and the hybrid hasn't tested any other charge. The valence-band top is the perfect cell's highest level, moved by r²SCAN's step from its k-point to the true top, and the gap of 2.8 eV is DD-RSH-CAM's by our DFT code. These values leave out spin–orbit coupling, which narrows the ground state's gap by 0.25 eV. DD-RSH-CAM's share of exact exchange falls from 100% at short range to 17% at long range, which is the inverse of the crystal's electronic permittivity, and is half way between at 0.4 Å.", "Only the nearest neighbours are listed, so longer bonds may be left out.", "The remaining notes are on the crystal's structure and ground state.", "The gap in r²SCAN+rVV10 is typically 20 to 30% too narrow, by our tests.", "With spin–orbit coupling a gap in r²SCAN+rVV10 is usually too narrow, so it needn't be nearer the real one than the gap without."], "caution": "Some of these results are doubtful; see the notes after them.", "values": {"host_band_gap_eV": 2.79, "stable_charges": [2, 1, 0, -1, -2], "transition_levels": [{"charges": "+2/+1", "above_valence_band_eV": 1.64, "below_conduction_band_eV": 1.15}, {"charges": "+1/0", "above_valence_band_eV": 1.65, "below_conduction_band_eV": 1.14}, {"charges": "0/-1", "above_valence_band_eV": 2.53, "below_conduction_band_eV": 0.26}, {"charges": "-1/-2", "above_valence_band_eV": 2.79, "below_conduction_band_eV": 0.0}]}, "structure": {"cell": {"a": 4.584, "c": 7.483}, "sites": [["Mg", "1a", 0, 0, 0], ["Cd", "1b", "1/3", "2/3", 0.4951], ["Te", "1a", 0, 0, 0.6266], ["Te", "1b", "1/3", "2/3", 0.1175]], "relaxed_in": "r²SCAN+rVV10", "starting_structure": "a calculated one from the Alexandria database"}, "ground_state": {"method": "r²SCAN+rVV10", "program": "our DFT code", "energy_above_hull_meV_per_atom": 4, "magnetic_order": "none"}, "notes_on_the_results": {"notes": ["As the Fermi level rises through the gap, the defect's charge goes from +2 to +1, then 0, then −1, then −2. (+2/+1) lies 1.64 eV above the valence-band top and 1.15 eV below the conduction-band bottom. (+1/0) lies 1.65 eV above the valence-band top and 1.14 eV below the conduction-band bottom. (0/−1) lies 2.53 eV above the valence-band top and 0.26 eV below the conduction-band bottom. (−1/−2) lies 2.79 eV above the valence-band top and 0.00 eV below the conduction-band bottom.", "Counting from the valence-band top, the study from r²SCAN+rVV10's energies, in HSE06's gap of 2.2 eV, has (+2/+1) at 1.15 eV; (+1/0) at 1.20 eV; (0/−1) at 2.13 eV. That puts (+2/+1) 1.08 eV, (+1/0) 1.03 eV and (0/−1) 0.09 eV below HSE06's conduction-band bottom.", "At a charge of −2, it has 3 Cd at 2.62 to 2.70 Å and 1 Mg at 2.93 Å, where Te had 1 Mg at 2.79 Å and 3 Cd at 2.82 Å, and lies 0.4 Å off the site, and one Cd atom has moved 1.5 Å off its site. At a charge of −1, with one unpaired electron and 55% of the atoms' spin on three Cd, it has 3 Cd at 2.70 to 2.73 Å and 1 Mg at 2.99 Å, where Te had 1 Mg at 2.79 Å and 3 Cd at 2.82 Å, and lies 0.3 Å off the site, and one Cd atom has moved 1.5 Å off its site. At a charge of 0, it has 3 Cd at 2.71 to 2.98 Å, where Te had 1 Mg at 2.79 Å and 3 Cd at 2.82 Å (of which 1 Mg is now 3.82 Å away), and lies 0.7 Å off the site, and one Mg atom has moved 1.5 Å away from the defect's site. At a charge of +1, with one unpaired electron and 63% of the atoms' spin on three Cd and one Te, it has 3 Cd at 2.82 to 3.08 Å, where Te had 1 Mg at 2.79 Å and 3 Cd at 2.82 Å (of which 1 Mg is now 4.37 Å away), and one Mg atom has moved 1.4 Å away from the defect's site. At a charge of +2, it has 2 Cd at 3.02 Å, where Te had 1 Mg at 2.79 Å and 3 Cd at 2.82 Å (of which 1 Mg is now 3.75 Å away and 1 Cd is now 4.44 Å away), and lies 1.1 Å off the site, and one Mg atom has moved 1.6 Å away from the defect's site.", "That near the conduction-band bottom, and at so high a charge, (−1/−2) may not lie in the gap at all, given the error of the correction for the cell's size.", "The charge +1 is stable by only 0.01 eV, which is within this method's error, so it may not be stable at all.", "Another form of this crystal is 1 meV per atom lower, so this one may be unstable to a distortion that this supercell can't hold."]}, "run_times": {"this_property": ["Our DFT code, r²SCAN DFPT permittivity and Born charges with their ground state (4 atoms, 144 k-points, further k-points of its own for the field's response): 47 s on 4 vCPUs (AMD EPYC).", "Our DFT code, RPA@r²SCAN dielectric matrix at one q-point with its ground state (4 atoms, 9 k-points, 1,222 empty bands, 150 eV screening cutoff): 15 s on 16 vCPUs (AMD EPYC).", "Our DFT code, DD-RSH-CAM single point (4 atoms, 75 k-points): 18 s on 16 vCPUs (AMD EPYC).", "Our DFT code, DD-RSH-CAM's screened stand-in single point with band energies (4 atoms, 75 k-points, bands at 1 k-point): 25 s on 16 vCPUs (AMD EPYC).", "Our DFT code, r²SCAN single point, 2 runs (4 atoms): 5 s (75 k-points) and 7 s (320 k-points) on 4 vCPUs (AMD EPYC).", "Our DFT code, r²SCAN single point with band energies, 3 runs (4 atoms): from 5 s (75 k-points, bands at 7 k-points) to 9 s (75 k-points, bands at 68 k-points) on 4 vCPUs (AMD EPYC), summing to 22 s.", "Our DFT code, HSE06 single point with band energies (4 atoms, 75 k-points, bands at 1 k-point): 17 s on 16 vCPUs (AMD EPYC).", "Our DFT code, r²SCAN DFPT Γ-point phonons, permittivity and Born charges with their ground state (4 atoms, 144 k-points, further k-points of its own for the field's response): 69 s on 4 vCPUs (AMD EPYC).", "pydefect, finite-size charge corrections, 31 runs: 2 to 3 s each on 4 vCPUs, summing to 74 s.", "Its runs, timed or not, include those on the perfect crystal, and the semilocal search for the defect's structures."]}}